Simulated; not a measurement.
{"formula": "Y3SbO7", "space_group": "P-1", "property": "band gap under pressure", "method": {"name": "r²SCAN, from cells of slightly less and more volume with the shape and atoms relaxed, at 0 K", "program": "dft", "known_error": "In our tests of r²SCAN on nine mostly stiff crystals without moments, the gap's dE/d ln V was on average 1.0 eV from the measured one and its dE/dP 7 meV per GPa, though a soft crystal's error per GPa can be many times that."}, "notes": ["The slopes leave out spin–orbit coupling, which can change them.", "The remaining notes are on the crystal's structure and ground state.", "The gap in r²SCAN is typically 20 to 30% too narrow, by our tests."], "values": {"gap_slope_with_pressure_meV_per_GPa": 31.0, "gap_slope_with_log_volume_eV": -4.97, "least_direct_gap_slope_with_log_volume_eV": -5.06, "hydrostatic_bulk_modulus_GPa": 160}, "structure": {"cell": {"a": 6.373, "b": 6.429, "c": 7.508, "alpha": 73.21, "beta": 89.81, "gamma": 81.93}, "sites": [["Y", "2i", 0.262, 0.4721, 0.3858], ["Y", "2i", 0.2647, 0.4652, 0.8831], ["Y", "2i", 0.4602, 0.9947, 0.2514], ["Sb", "1a", 0, 0, 0], ["Sb", "1b", 0, 0, 0.5], ["O", "2i", 0.0713, 0.6684, 0.6106], ["O", "2i", 0.0758, 0.6788, 0.047], ["O", "2i", 0.0971, 0.9356, 0.2669], ["O", "2i", 0.2886, 0.0635, 0.5165], ["O", "2i", 0.2902, 0.0664, 0.9528], ["O", "2i", 0.4412, 0.3513, 0.1656], ["O", "2i", 0.4548, 0.3612, 0.6573]], "relaxed_in": "r²SCAN", "starting_structure": "a guess, made by putting other elements into another crystal's structure, and relaxing or resizing it with learned potentials"}, "ground_state": {"method": "r²SCAN", "program": "dft", "energy_above_hull_meV_per_atom": 0, "band_gap_eV": 4.03, "band_gap_with_spin_orbit_eV": 4.04, "magnetic_order": "none"}, "notes_on_the_results": {"notes": ["With 2% less and more volume (steps of 0.02 in ln V), and the shape and atoms relaxed, the pressure changes by +3.36 and −3.06 GPa, which is a bulk modulus of 160 GPa. Each 1% of volume changes a by 0.27%, b by 0.39% and c by 0.31%, and the angles too.", "The r²SCAN gap changes by +99 meV when squeezed and by −100 meV when stretched, so dE/d ln V is −4.97 eV and dE/dP is 31.0 meV per GPa.", "The least direct gap changes by +101 meV when squeezed and by −102 meV when stretched, so its dE/d ln V is −5.06 eV and its dE/dP is 31.5 meV per GPa."]}, "run_times": {"this_property": ["r²SCAN relaxation in a fixed cell, 9 runs (22 atoms, 144 k-points): from 23 s (3 steps) to 50 s (5 steps) on 16 vCPUs (AMD EPYC), summing to 5.0 min.", "r²SCAN single point with band energies, 3 runs (22 atoms, 36 k-points, bands at 84 k-points): 10 to 12 s each on 16 vCPUs (AMD EPYC), summing to 34 s.", "Together these used 89 vCPU-minutes."]}}